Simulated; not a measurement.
{"formula": "CaGa2O4", "space_group": "Pna2_1", "property": "point defect", "of": {"defect": "La on Ca's site", "site": ["Ca", "4a", 0.1144, 0.0027, 0]}, "method": {"name": "r²SCAN supercell at one k-point, searched from several starting structures in PBEsol, corrected for its size, and set against HSE06's band edges", "program": "VASP 6.6.1, with our DFT code for the band edges and the permittivity, and pydefect 0.10.1 for the correction", "known_error": "Twenty donors' levels were 0.15 eV from measured ones on average, but the seven deeper than 0.1 eV were 0.4 off and the worst 1.4; formation energies were 0.5 eV off for Schottky and Frenkel pairs, nearly all in halides, and a like calculation of neutral oxygen vacancies was 0.8 eV off."}, "notes": ["Charges from +1 to −1 were calculated, in a supercell of 112 atoms whose images lie 12.0 Å apart. There, at one mean-value k-point, away from Γ, VASP relaxed eleven defect structures with PBEsol, and then, with r²SCAN, the best at each charge that the defect held. A relaxation stops, often at its first step in the second functional, once it is predicted to gain under 4 meV more in the first or 8 meV in the second, and that gain is counted. One that runs out of steps may have up to 50 meV left. The size correction (after Kumagai and Oba) uses a static permittivity of 10.7 to 12.6 by axis. Of two sites it is on the one that is lowest at a charge of +1, by 0.25 eV in PBEsol. Its other charges were started only there, and on another site its levels may differ.", "The remaining notes are on the crystal's structure and ground state.", "The gap in r²SCAN is typically 20 to 30% too narrow, by our tests."], "caution": "Some of these results are doubtful; see the notes after them.", "values": {"host_band_gap_eV": 4.87, "stable_charges": [1, 0], "transition_levels": [{"charges": "+1/0", "above_valence_band_eV": 4.83, "below_conduction_band_eV": 0.04, "kind": "shallow donor"}], "formation_energy_with_fermi_level_at_valence_band_top_eV": {"+1": -3.62, "0": 1.21}, "formation_energy_with_fermi_level_in_mid_gap_eV": -1.19, "growth_for_these_energies": {"favours_the_defect": "most", "chemical_potentials_from_elements_at_0_K_eV": {"La": -4.57, "Ca": -3.38}, "in_equilibrium_with": ["solid GaO from our own calculations", "solid CaLaGa₃O₇ (structure by analogy)"]}}, "structure": {"cell": {"a": 10.329, "b": 7.727, "c": 9.133}, "sites": [["Ca", "4a", 0.1144, 0.0027, 0], ["Ca", "4a", 0.1796, 0.4933, 0.0482], ["Ga", "4a", 0.094, 0.6853, 0.6717], ["Ga", "4a", 0.1166, 0.2838, 0.6729], ["Ga", "4a", 0.129, 0.6917, 0.3448], ["Ga", "4a", 0.1517, 0.2399, 0.3458], ["O", "4a", 0.0314, 0.4764, 0.6081], ["O", "4a", 0.0423, 0.2404, 0.8529], ["O", "4a", 0.047, 0.1729, 0.1944], ["O", "4a", 0.0921, 0.1338, 0.5157], ["O", "4a", 0.1798, 0.6578, 0.8443], ["O", "4a", 0.1974, 0.4706, 0.3193], ["O", "4a", 0.2058, 0.7455, 0.5223], ["O", "4a", 0.2037, 0.7946, 0.1789]], "relaxed_in": "r²SCAN", "starting_structure": "a measured one from the Crystallography Open Database"}, "ground_state": {"method": "r²SCAN", "program": "our DFT code", "energy_above_hull_meV_per_atom": 0, "magnetic_order": "none"}, "notes_on_the_results": {"notes": ["Aligned by the mean electrostatic potential, HSE06's valence-band top lies 0.78 eV below r²SCAN's, and its conduction-band bottom 0.34 eV above r²SCAN's, whose gap is 3.75 eV with the supercell's settings. Unless it is said below, a deep level stays put while those edges move, so its depth changes by that edge's shift.", "The level (+1/0) is shallow: no deeper state of its electron was found by a search that began in PBEsol, and a hydrogen-like model with a calculated band mass of 0.37 free-electron masses binds it by roughly 0.038 eV.", "At a charge of +1, it has 7 O at 2.40 to 2.76 Å, where Ca had 6 O at 2.32 to 2.65 Å.", "Where La has a partly filled d or f shell, its levels are less sure, since r²SCAN misplaces such a shell. At a charge of −1 the extra electrons spread widely from each of the search's usual starting structures that settled in PBEsol, whose conduction band lies too low. So four distorted starting structures were relaxed again at a k-point where that band lies 0.73 eV higher. None gave a settled structure with those electrons localised in the gap. A DX centre isn't ruled out.", "O₂ is taken as no richer than at 1000 K and 1 bar, and all else is at 0 K. With the Fermi level less than 3.62 eV above the valence-band top its energy is below zero, so it would form until it had pushed the Fermi level back.", "Only the nearest neighbours are listed, so longer bonds may be left out. HSE06 often makes so wide a gap too narrow, by a few tenths of an eV or, in the widest, by over 2 eV, so levels may lie further from one edge or both than is given, and one just inside the true gap may be missed. The edges' error also passes into the formation energies of charged states, and of those with a shallow or localised carrier."]}, "run_times": {"this_property": ["Our DFT code, r²SCAN single point (56 atoms, 3×3×3 k-mesh): 32 s on 4 vCPUs (AMD EPYC 9R05).", "Our DFT code, HSE06 single point (56 atoms, 8 k-points): 94 s on 32 vCPUs (AMD EPYC).", "Our DFT code, r²SCAN single point with band energies (56 atoms, 36 k-points, bands at 4 k-points): 30 s on 16 vCPUs (Intel Xeon).", "Our DFT code, r²SCAN DFPT Γ-point phonons, permittivity and Born charges with their ground state (56 atoms, 3×3×3 k-mesh, further k-points of its own for the field's response): 15 min on 16 vCPUs (Intel Xeon).", "pydefect, finite-size charge corrections, 10 runs: 2 to 3 s each on 4 vCPUs (AMD EPYC), summing to 26 s.", "Its runs, timed or not, include those on the perfect crystal, and any on an element, but not those behind its hull of competing phases."]}}